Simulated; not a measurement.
{"formula": "Zr2V4Si3C3", "space_group": "C2/c", "property": "orbital make-up of the electronic states", "method": {"name": "r²SCAN, with Löwdin's projections of the states", "program": "our DFT code", "known_error": "In our tests on 61 crystals, our DFT code and VASP agreed within 0.05 eV on a centre and 1 point on a share nine times in ten, but another choice of orbitals often changes a share by 10 to 60% of itself, and typically moves a centre by 0.1 eV, or by 0.3 for an early metal's d and 0.7 for a metal's p."}, "notes": ["Our DFT code projects the states on free atoms' orbitals, made orthogonal by Löwdin's method, and our own script averages over energy, so counts and shares are approximate.", "A shell's centre is the mean energy of the middle 80% of its filled states, over all its element's atoms, and its marks are the means around their 10% and 90% points. Its count includes its share of the bonds, so a formally empty shell has one too.", "Energies are from the Fermi level, and states are counted down to −17 eV. A shell may have gaps between its marks, so its centre is a mean and needn't be a level. Weight in a distant band can pull a mark far out, and the centre too.", "Densities of states are of both spins, and are converged to about 5%, except beside narrow peaks and in dips. Those at the Fermi level are averaged over about 0.1 eV, so beside a steep edge they take in its tail.", "The rest of the states lies in shells that aren't named, such as most elements' outer s, or in no orbital, as between the atoms. Most metals' empty p shells aren't projected on, so their neighbours' counts and shares take in part of that weight."], "structure": {"cell": {"a": 8.997, "b": 5.194, "c": 13.076, "beta": 103.82}, "sites": [["Zr", "8f", 0.0398, 0.0803, 0.8831], ["V", "8f", 0.1117, 0.4093, 0.0817], ["V", "8f", 0.2252, 0.4218, 0.4183], ["Si", "4e", 0, 0.4292, 0.25], ["Si", "8f", 0.2424, 0.1563, 0.2507], ["C", "4c", 0.25, 0.25, 0], ["C", "8f", 0.0858, 0.2568, 0.4999]], "relaxed_in": "r²SCAN", "starting_structure": "a calculated one from the Open Quantum Materials Database"}, "values": {"filled_shells": {"Zr 4d": {"electrons_per_atom": 3.1, "centre_eV": -3.21, "lower_mark_eV": null, "upper_mark_eV": -0.6}, "V 3d": {"electrons_per_atom": 3.9, "centre_eV": -2.73, "lower_mark_eV": -6.7, "upper_mark_eV": -0.4}, "Si 3p": {"electrons_per_atom": 2.9, "centre_eV": null, "lower_mark_eV": null, "upper_mark_eV": -1.9}, "C 2p": {"electrons_per_atom": 3.2, "centre_eV": -4.28, "lower_mark_eV": -5.8, "upper_mark_eV": -2.8}}, "states_at_the_fermi_level_per_eV_per_atom": 0.67, "mean_states_per_eV_per_atom_in_ranges_from_the_fermi_level": {"−1.5 to 0 eV": 0.48, "−0.3 to 0 eV": 0.61, "0 to 0.3 eV": 0.62, "0 to 1.5 eV": 0.58}, "shares_at_the_fermi_level_percent": {"V 3d": 69, "Zr 4d": 14, "Si 3p": 5, "C 2p": 3, "the rest": 9}, "states_at_the_fermi_level_per_eV_per_atom_of_its_element": {"Zr 4d": 0.56, "V 3d": 1.37, "Si 3p": 0.13, "C 2p": 0.092}}, "ground_state": {"method": "r²SCAN", "program": "our DFT code", "energy_above_hull_meV_per_atom": 44, "magnetic_order": "none"}, "notes_on_the_results": {"notes": ["Part of Si 3p lies far down, among the s bands, which pull its lower mark down to −9.2 eV, and can pull its centre too, which comes out at −4.47 eV, so neither is given as a value.", "Part of Zr 4d lies far down, among the s bands, which pull its lower mark down to −8.7 eV, so that isn't given as a value.", "Within 1.5 eV of the Fermi level the density of states, per eV and atom and averaged over about 0.1 eV, is highest (0.74) at the upper end of that range. Within 1.5 eV of the Fermi level it is lowest (0.35) at the lower end of that range."]}, "run_times": {"this_property": ["Our DFT code, r²SCAN single point with density of states (24 atoms, 8×8×8 k-mesh, 15×15×15 k-mesh for the density of states): 12 min on 16 vCPUs (AMD EPYC)."]}}